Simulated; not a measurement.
{"formula": "Sr5Mo2P7", "space_group": "P-1", "property": "band gap", "method": {"name": "HSE06, without phonons or spin–orbit coupling, but for the values that name the coupling", "program": "dft", "known_error": "In our tests on 150 semiconductors to which it gave 1 to 4 eV, HSE06 missed the measured gap by 0.3 eV on average, and was up to about 1 eV too narrow in ionic ones."}, "notes": ["Coordinates of k are in the reciprocal axes of the conventional cell."], "structure": {"cell": {"a": 7.468, "b": 10.514, "c": 10.62, "alpha": 114.59, "beta": 98.94, "gamma": 91.23}, "sites": [["Sr", "2i", 0.0909, 0.2259, 0.0886], ["Sr", "2i", 0.2198, 0.0054, 0.3857], ["Sr", "2i", 0.2267, 0.4062, 0.8431], ["Sr", "2i", 0.3489, 0.5915, 0.3454], ["Sr", "2i", 0.3738, 0.8488, 0.7693], ["Mo", "2i", 0.0757, 0.3656, 0.4772], ["Mo", "2i", 0.3861, 0.7827, 0.0939], ["P", "2i", 0.0792, 0.8071, 0.4983], ["P", "2i", 0.101, 0.5738, 0.6852], ["P", "2i", 0.141, 0.6609, 0.1094], ["P", "2i", 0.2646, 0.9652, 0.0575], ["P", "2i", 0.3409, 0.303, 0.4008], ["P", "2i", 0.421, 0.1331, 0.6963], ["P", "2i", 0.4666, 0.3535, 0.0841]], "relaxed_in": "r²SCAN+rVV10", "starting_structure": "a calculated one from the Alexandria database"}, "values": {"band_gap_eV": 1.01, "gap_type": "indirect", "valence_top_at": "zone-boundary point k = (0, 0.5, 0)", "conduction_bottom_at": "zone-boundary point k = (0.5, 0, −0.5)", "least_direct_gap_eV": 1.05, "least_direct_gap_at": "zone-boundary point k = (0, 0.5, 0)", "band_gap_with_spin_orbit_eV": 1.01}, "ground_state": {"method": "r²SCAN+rVV10", "program": "dft", "energy_above_hull_meV_per_atom": 99, "band_gap_eV": 0.68, "magnetic_order": "none"}, "notes_on_the_results": {"notes": ["Spin–orbit coupling doesn't change the gap in r²SCAN on this structure, and so is taken not to change HSE06's."]}, "run_times": {"this_property": ["HSE06 single point with band energies (28 atoms, 12 k-points, bands at 6 k-points): 49 s on 32 vCPUs (Intel Xeon).", "r²SCAN single point (28 atoms, 12 k-points): 27 s on 4 vCPUs (Intel Xeon).", "r²SCAN single point (28 atoms, 60 k-points): 45 s on 16 vCPUs (Intel Xeon).", "r²SCAN single point with band energies, 3 runs (28 atoms, 36 k-points): from 13 s (bands at 15 k-points) to 61 s (bands at 45 k-points) on 16 vCPUs, summing to 2.2 min.", "r²SCAN+SOC single point with band energies (28 atoms, 36 k-points, with a search for the band edges over many further k-points): 1.7 min on 16 vCPUs (Intel Xeon).", "Together these used 1.7 vCPU-hours.", "Of these, the runs added for a study of the band edges with spin–orbit coupling (methods run: r²SCAN, r²SCAN+SOC) used 77 vCPU-minutes.", "A calculation may also rest on runs that weren't added for it."]}}